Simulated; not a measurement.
{"formula": "Sr2PtRuO6", "space_group": "C2/m", "property": "lattice thermal conductivity", "of": {"temperature_K": 300}, "method": {"name": "the phonons' Boltzmann equation with three-phonon, four-phonon and isotope scattering but none by electrons or spins, and wave-like tunnelling between branches, on forces from r²SCAN", "program": "The DFT code, phono3py 4.13 and FourPhonon 1.3, with our own scripts for the force constants", "known_error": "In our test of r²SCAN near 300 K on 44 crystals that are bonded in three dimensions, it lay typically 13% above single crystals' measured values and 50% above polycrystals', and one in ten was off by a factor of 2. None of those was a metal or a magnet, or held hydrogen."}, "notes": ["The crystal is taken as perfectly ordered, and any mixing of its elements on one kind of site, as in a solid solution, would usually lower the conductivity, and greatly if their masses differ widely.", "The conductivity is a mean over directions, for the perfect lattice as it is at 0 K, whether or not that survives to this temperature.", "The force constants were fitted to the forces in 142 randomly displaced supercells, without the long-range forces of Born charges, which need a gap.", "The forces are those of the ferrimagnetic state that was calculated, at 0 K. Heat that the spins carry is left out, and so is their scattering of phonons. That scattering would lower the lattice's part, above all where the spins are disordered.", "In r²SCAN the crystal has no gap, or one of under 0.1 eV. Heat that electrons carry, which is most of a good metal's, is left out, and so is their scattering of phonons. In our test, InAs, InSb and black phosphorus, whose calculated gaps are under 0.1 eV, came within 13% of their measured conductivities. Cu, TiC and θ-TaN came within 15% of the lattice's part in published calculations that have that scattering, but W was 4 times as high. Al was about 2 to 3.5 times as high as published even without it. TiN, HfN, TaC and NbC, which were checked for their high values, were 4 to 9 times as high as published lattice parts.", "The strongest bonds set the cubic forces' share, which says little of a loosely held atom.", "The carriers' medians are weighted by the heat that each mode carries, and that of the free path needn't be the product of the other two. These medians follow whichever modes still carry the heat, so more scattering can raise them.", "Branches are counted from the lowest at each wavevector.", "The phonons' mesh has 990 wavevectors, and a listed mode's share of the heat is that of all its equivalent wavevectors together. The modes nearest Γ also stand for the longer waves that the mesh misses, so their shares, and those of the lowest frequencies, depend on the mesh.", "Tunnelling between branches is in the conductivity, and is left out of the shares of the heat and of the medians.", "An element's sites are numbered in the order in which the structure lists them.", "The heat capacity and the diffusivity too are the vibrations' alone.", "The supercells' electrons are smeared by 0.2 eV, which weakens any anomaly that comes from the Fermi surface.", "Wavevectors q are in the reciprocal axes of the conventional cell.", "The values leave out spin–orbit coupling.", "The remaining notes are on the crystal's structure and ground state.", "Without a U, r²SCAN can turn an insulating oxide or halide with moments into a metal.", "The magnetic orders were compared without spin–orbit coupling, which is strong on Ru, and can change which is lowest.", "r²SCAN can give a metal moments that are too large, or that the real one lacks, and can choose the wrong order."], "caution": "The crystal's structure or ground state is in some doubt; see the notes after the results.", "structure": {"cell": {"a": 10.792, "b": 5.365, "c": 4.941, "beta": 108.81}, "sites": [["Sr", "4i", 0.2308, 0, 0.7129], ["Pt", "2a", 0, 0, 0], ["Ru", "2d", 0, 0.5, 0.5], ["O", "4i", 0.3267, 0, 0.2339], ["O", "8j", 0.0708, 0.2475, 0.2984]], "relaxed_in": "r²SCAN", "starting_structure": "a calculated one from the Alexandria database"}, "values": {"conductivity_W_per_m_K": 5.6, "conductivity_by_axis_W_per_m_K": {"a": 4.0, "b": 5.5, "c": 7.0}, "principal_conductivities_W_per_m_K": [4.0, 5.5, 7.4], "isotopically_pure_conductivity_W_per_m_K": 5.7, "conductivity_in_100_nm_grains_W_per_m_K": 3.7, "conductivity_by_axis_within_one_100_nm_grain_W_per_m_K": {"a": 2.5, "b": 3.9, "c": 4.4}, "frequency_below_which_heat_is_carried_in_100_nm_grains_cm-1": {"50%": 68, "90%": 189}, "percent_of_heat_by_the_lowest_three_branches_in_100_nm_grains": 74, "lattice_thermal_diffusivity_mm2_per_s": 2.3, "isochoric_heat_capacity_MJ_per_m3_K": 2.46, "heat_carriers": {"median_free_path_nm": 42, "median_speed_km_per_s": 3.0, "median_lifetime_ps": 12, "percent_of_heat_capacity_that_carries_half_the_heat": 0.73}, "frequency_below_which_heat_is_carried_cm-1": {"50%": 53, "90%": 137}, "percent_of_heat_by_frequency_cm-1": {"0 to 25": 13, "25 to 50": 33, "50 to 75": 23, "75 to 100": 14, "100 to 125": 5, "125 to 150": 3, "150 to 175": 2, "175 to 200": 1, "200 to 225": 1, "225 to 250": 1, "over 250": 5}, "percent_of_heat_by_branch": {"1": 26, "2": 29, "3": 28, "4": 3, "5": 2, "6": 2, "7 to 30": 11}, "modes_that_carry_the_most_heat": [{"branch": 3, "at": "q = (1/5, 0, 0)", "equivalent_wavevectors": 2, "frequency_cm-1": 32, "speed_km_per_s": 4.7, "lifetime_ps": 80, "percent_of_heat": 3.6}, {"branch": 2, "at": "q = (1/5, 0, −1/11)", "equivalent_wavevectors": 2, "frequency_cm-1": 22, "speed_km_per_s": 4.1, "lifetime_ps": 100, "percent_of_heat": 3.5}, {"branch": 3, "at": "q = (0, 0, 1/11)", "equivalent_wavevectors": 2, "frequency_cm-1": 40, "speed_km_per_s": 6.2, "lifetime_ps": 39, "percent_of_heat": 2.9}, {"branch": 3, "at": "q = (0, 1/9, 0)", "equivalent_wavevectors": 2, "frequency_cm-1": 41, "speed_km_per_s": 5.8, "lifetime_ps": 28, "percent_of_heat": 2.1}, {"branch": 3, "at": "q = (1/5, 1/9, −1/11)", "equivalent_wavevectors": 4, "frequency_cm-1": 53, "speed_km_per_s": 5.6, "lifetime_ps": 19, "percent_of_heat": 2.0}, {"branch": 3, "at": "q = (0, 1/9, 1/11)", "equivalent_wavevectors": 4, "frequency_cm-1": 60, "speed_km_per_s": 5.9, "lifetime_ps": 14, "percent_of_heat": 1.8}, {"branch": 3, "at": "q = (1/5, 0, −1/11)", "equivalent_wavevectors": 2, "frequency_cm-1": 35, "speed_km_per_s": 4.5, "lifetime_ps": 40, "percent_of_heat": 1.7}, {"branch": 2, "at": "q = (1/5, 0, 0)", "equivalent_wavevectors": 2, "frequency_cm-1": 19, "speed_km_per_s": 3.5, "lifetime_ps": 68, "percent_of_heat": 1.7}], "heat_capacity_weighted_anharmonic_linewidth_percent_of_frequency": 2.2, "cubic_forces_at_classical_thermal_displacements_percent_of_harmonic": 17, "four_phonon_percent_of_heat_carrying_phonons_scattering": 9, "tunnelling_percent_of_conductivity": 4}, "ground_state": {"method": "r²SCAN", "program": "dft", "energy_above_hull_meV_per_atom": 57, "magnetic_order": "ferrimagnetic", "kind_of_order_is_decided_in_this_method": false}, "notes_on_the_results": {"notes": ["The direction of the lowest principal value lies 3° from a.", "The conductivity would be 10% higher without four-phonon scattering, and unchanged in the relaxation-time approximation.", "Our own correction for the longest sound waves, which phono3py's mesh samples poorly, gives 14% of the conductivity.", "The grains' walls are taken to scatter every phonon. The conductivity in grains includes 0.23 W/(m K) of tunnelling, which was calculated again with the walls' scattering added to the modes' widths. The values by axis within one grain include tunnelling.", "Tunnelling isn't calculated again for the mean values without four-phonon scattering and with one isotope of each element, but is held at 0.23 W/(m K).", "By the fitted force constants, the lowest optical mode at Γ is 106 cm⁻¹, moving the atoms mostly along b, with 68% of its kinetic energy on Sr and 20% on Pt; and the lowest mode of the waves that double the cell, at the zone-boundary point q = (1, 0, 0), is 36 cm⁻¹, moving the atoms mostly along b, with 74% of its kinetic energy on Sr and 26% on O (25% on O2). Under 40 cm⁻¹ the fit can be off by tens of cm⁻¹, and can hide a weak instability. A mode can be low because its atoms are heavy, so these shares needn't show which atom is held most loosely.", "A separate calculation of its harmonic spectrum, by frozen waves, found no imaginary mode at its own wavevectors.", "The remaining notes are on the crystal's structure and ground state.", "The magnetic order is undecided, since the lowest states are too close to rank with confidence."]}, "run_times": {"this_property": ["Drawing of randomly displaced supercells: 1 s on 4 vCPUs (Intel Xeon).", "r²SCAN single point, 146 runs (spin-polarised): from 18 s (30 atoms, 40 k-points) to 91 s (50 atoms, 72 k-points) on 16 vCPUs, summing to 91 min.", "phono3py and FourPhonon, phonon Boltzmann transport with three-phonon scattering and randomly sampled four-phonon processes, after a fit of force constants to given forces (10 atoms, 990 three-phonon q-points): 7.0 min on 16 vCPUs (AMD EPYC).", "Together these used 26 vCPU-hours."]}}